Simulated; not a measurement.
{"formula": "Ti4Sn2BN", "space_group": "P-3m1", "property": "Bader charges", "method": {"name": "r²SCAN, with Bader's analysis of the density", "program": "our DFT code", "known_error": "In our tests on over 100 crystals, our DFT code's and VASP's mean charges of an element differed by 0.01 e in the median, and by about 0.3 e at most, in perchlorates, where our DFT code's match a calculation with all the electrons."}, "notes": ["A Bader charge is not an oxidation state: in a salt it's usually smaller, and in an alloy it also counts how the atoms share the space.", "Our own script averages the atoms' charges, and gives any maximum of the density on a bond between two like atoms of a non-metal or metalloid to those atoms.", "Electrons between the atoms, as in an electride, count as an atom's unless the density has a maximum there.", "The values leave out spin–orbit coupling."], "structure": {"cell": {"a": 3.202, "c": 13.675}, "sites": [["Ti", "2d", "1/3", "2/3", 0.0858], ["Ti", "2d", "1/3", "2/3", 0.4244], ["Sn", "2d", "1/3", "2/3", 0.7445], ["B", "1a", 0, 0, 0], ["N", "1b", 0, 0, 0.5]], "relaxed_in": "r²SCAN", "starting_structure": "a calculated one from the Open Quantum Materials Database"}, "values": {"mean_charges_e": {"Ti": 1.42, "Sn": -0.88, "B": -1.96, "N": -1.96}, "mean_basin_volumes_Å3": {"Ti": 10.2, "Sn": 26.5, "B": 15.1, "N": 12.4}}, "ground_state": {"method": "r²SCAN", "program": "our DFT code", "energy_above_hull_meV_per_atom": 70, "magnetic_order": "none"}, "run_times": {"this_property": ["Our DFT code, r²SCAN single point with Bader charges (8 atoms, 900 k-points): 21 s on 4 vCPUs (AMD EPYC)."]}}